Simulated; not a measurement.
{"material": "amorphous Ta₉₀Lu₁₀ oxide", "family": "amorphous high-κ oxides", "design": {"base": "Ta", "second": "Lu", "second_percent": 10, "third": null, "third_percent": 0, "fourth": null, "fourth_percent": 0, "nitrogen": 0}, "nominal_atomic_percent": {"Lu": 2.94, "O": 70.59, "Ta": 26.47}, "method": "One cell of this glass, which learned potentials quenched from the melt and DFT then relaxed. One cell's values scatter about the glass's. Springs kept the hot anions from pairing. So fast a quench leaves more disorder than a real glass has, and the composition may really crystallise or unmix. VASP then calculated the cells in r²SCAN+rVV10 at one k-point, without spin. A cell counts as relaxed if no force is over 0.15 eV/Å. A learned potential proposes how the ions follow a strain or a field, and directions in which it slides are pinned. That can leave one cell's modulus a fifth too high. The moduli are Voigt's averages, an upper bound. Neighbours are counted within 1.32 times the cation's usual distance to its three nearest anions, and their means are over the cations. The mean bond length averages each kind of bond's median. The formation energy is from the elements' crystals and molecules, whose runs had their own cutoff and k-meshes, with no correction. The electrons' responses are plain r²SCAN's. The spectrum is of independent electrons on a finer mesh, with the empty bands raised by HSE06's shift. Tauc's line is fitted where α is 30,000 to 200,000 per cm, and no gap is given where it ends well below the cells' lowest transitions. The index is at 633 nm, from ε∞ in a finite field, with that spectrum's dispersion.", "check_against_measurements": {"summary": "Against measurements on dense films and bulk glasses of oxides and oxynitrides, this method's mean error, and its root-mean-square error in a change, were: density 1% low and 5% (45 cases); Young's modulus 18% low and 21% (29 cases); index 1% high and 3% (34 cases); dielectric constant κ 3% low and 37% (76 cases); Tauc gap 13% low and 23% (31 cases, and 1 with no value). Over amorphous materials of all sorts, they were 1% high and 2% for 50 bond lengths, and 1% high and 13% for 53 coordination numbers. No formation energy or thermal conductivity was compared.", "properties": {"density": {"bar": "met", "least_change_taken_as_resolved": "12%"}, "Young's modulus": {"bar": "missed, with an error in a change of 21% (23% among films), against a bar of 11% and 64% for predicting no change", "least_change_taken_as_resolved": "26%"}, "refractive index": {"bar": "missed, with an error in a change of 4.1% among films, against a bar of 3.5% and 19% for predicting no change", "least_change_taken_as_resolved": "7%"}, "dielectric constant κ": {"bar": "missed, with an error in a change of 37% (45% among films), against a bar of 15% and 90% for predicting no change", "least_change_taken_as_resolved": "57%"}, "Tauc gap": {"bar": "missed, with an error in a change of 23%, against a bar of 9% and 39% for predicting no change", "least_change_taken_as_resolved": "26%"}, "mean bond length": {"bar": "missed, with an error in a change of 2.7% among films, against a bar of 2% and 22% for predicting no change", "least_change_taken_as_resolved": "4%"}, "mean coordination number": {"bar": "missed, with an error in a change of 13% (15% among films), against a bar of 10% and 69% for predicting no change", "least_change_taken_as_resolved": "17%"}}}, "atoms_in_the_cell": {"Lu": 3, "O": 72, "Ta": 27}, "density_g_per_cm3": 7.746, "youngs_modulus_gpa": 104.421, "mean_coordination": 5.767, "mean_bond_length_angstrom": 1.993, "formation_energy_ev_per_atom": -3.1, "static_dielectric_constant": 20.792, "refractive_index": 2.107, "tauc_gap_ev": 4.672, "bulk_modulus_gpa": 70.838, "shear_modulus_gpa": 41.625, "electronic_dielectric_constant": 4.259, "hse06_gap_between_levels_at_gamma_ev": 4.695, "failures": [], "structure_from_the_learned_potential": {"cubic_cell_side_angstrom": 11.252, "positions_angstrom": {"Lu": [[9.027, 3.711, 9.915], [7.621, 0.979, 4.076], [2.478, 1.381, 7.877]], "O": [[10.316, 9.901, 8.572], [4.733, 6.275, 6.066], [8.157, 5.211, 2.697], [6.091, 11.186, 5.353], [10.871, 5.655, 1.721], [3.801, 2.445, 9.421], [5.765, 8.751, 6.438], [10.055, 0.708, 6.835], [0.287, 3.212, 3.028], [1.991, 4.286, 1.054], [2.176, 5.786, 10.063], [7.013, 2.331, 11.143], [5.138, 8.711, 9.079], [4.133, 4.55, 11.064], [8.469, 10.286, 5.013], [5.743, 3.824, 2.11], [1.902, 4.023, 8.385], [3.83, 5.576, 2.163], [7.779, 2.073, 2.233], [0.049, 10.289, 10.893], [7.711, 1.894, 6.127], [2.303, 9.121, 9.872], [1.604, 7.208, 1.264], [9.499, 6.235, 6.059], [2.924, 2.902, 3.192], [0.35, 2.9, 5.904], [2.932, 8.028, 7.455], [0.859, 5.249, 4.573], [3.11, 10.541, 4.651], [2.605, 1.833, 5.67], [9.208, 3.888, 4.948], [4.216, 7.531, 0.042], [8.495, 8.526, 6.711], [8.469, 10.341, 10.916], [0.749, 5.94, 7.118], [1.074, 0.434, 3.338], [7.59, 4.843, 11.071], [9.738, 1.408, 4.215], [9.993, 8.116, 0.705], [6.855, 6.504, 7.752], [11.16, 10.261, 5.286], [11.141, 4.27, 10.386], [5.154, 2.572, 5.021], [4.495, 0.672, 7.013], [3.13, 4.42, 5.297], [9.848, 0.458, 1.494], [4.977, 0.646, 3.185], [9.37, 1.49, 10.385], [9.379, 3.202, 7.866], [0.565, 1.945, 0.868], [6.73, 4.783, 5.19], [8.646, 7.939, 9.404], [4.237, 2.053, 0.718], [10.381, 7.198, 3.793], [6.16, 0.076, 0.359], [9.758, 5.612, 8.741], [7.849, 10.767, 7.609], [4.18, 9.844, 1.088], [7.497, 10.852, 2.29], [4.227, 11.18, 9.909], [1.509, 8.034, 4.853], [9.476, 3.421, 0.964], [0.668, 9.22, 2.616], [6.312, 1.602, 8.812], [11.151, 8.368, 6.834], [4.41, 6.052, 8.775], [0.893, 1.393, 9.302], [5.886, 9.19, 3.503], [1.732, 10.575, 7.61], [0.352, 7.482, 9.323], [4.738, 3.878, 7.583], [7.55, 7.34, 4.52]], "Ta": [[0.507, 5.618, 8.951], [10.904, 1.384, 2.763], [9.732, 9.181, 10.326], [0.11, 4.015, 1.063], [7.528, 3.944, 1.413], [6.622, 0.743, 7.157], [0.17, 6.785, 5.451], [3.885, 3.618, 1.738], [8.291, 5.504, 4.557], [1.389, 8.856, 8.112], [3.057, 6.213, 0.583], [9.768, 10.104, 6.694], [4.022, 9.297, 10.447], [8.594, 6.932, 7.801], [4.83, 7.432, 7.561], [11.141, 7.559, 2.035], [11.133, 0.874, 10.695], [9.745, 2.513, 6.242], [4.926, 4.366, 5.84], [1.647, 3.485, 4.624], [7.002, 9.016, 5.092], [5.202, 1.464, 10.408], [3.551, 4.4, 9.191], [8.011, 0.802, 0.699], [5.569, 10.494, 2.173], [4.194, 0.877, 5.108], [1.364, 9.873, 4.248]]}}, "structure_relaxed_by_dft": {"cubic_cell_side_angstrom": 11.205, "positions_angstrom": {"Lu": [[9.033, 3.718, 9.836], [7.543, 0.973, 4.023], [2.472, 1.391, 7.894]], "O": [[10.304, 9.863, 8.515], [4.663, 6.292, 6.037], [8.102, 5.212, 2.61], [6.047, 11.111, 5.321], [10.877, 5.62, 1.75], [3.8, 2.481, 9.385], [5.753, 8.754, 6.434], [9.999, 0.714, 6.806], [0.296, 3.191, 3.025], [2.035, 4.275, 1.096], [2.184, 5.846, 10.09], [6.897, 2.203, 11.156], [5.117, 8.727, 9.05], [4.16, 4.553, 11.057], [8.444, 10.246, 4.941], [5.75, 3.721, 2.156], [1.91, 4.08, 8.388], [3.879, 5.533, 2.231], [7.867, 2.033, 2.176], [0.118, 10.194, 10.821], [7.659, 1.879, 6.078], [2.31, 8.98, 9.845], [1.66, 7.199, 1.379], [9.485, 6.181, 6.036], [2.941, 2.828, 3.216], [0.336, 2.895, 5.912], [2.9, 8.038, 7.386], [0.871, 5.21, 4.586], [3.117, 10.503, 4.567], [2.569, 1.813, 5.667], [9.171, 3.871, 4.856], [4.292, 7.549, 0.146], [8.455, 8.488, 6.659], [8.509, 10.235, 10.838], [0.794, 6.012, 7.144], [1.078, 0.482, 3.323], [7.484, 4.712, 10.957], [9.682, 1.388, 4.206], [9.961, 8.004, 0.701], [6.799, 6.482, 7.686], [11.143, 10.247, 5.259], [11.152, 4.268, 10.342], [5.152, 2.566, 5.04], [4.465, 0.653, 6.98], [3.135, 4.363, 5.318], [9.826, 0.405, 1.433], [5.022, 0.694, 3.164], [9.285, 1.486, 10.327], [9.269, 3.229, 7.777], [0.555, 1.929, 0.861], [6.726, 4.813, 5.133], [8.601, 7.895, 9.332], [4.191, 2.008, 0.723], [10.271, 7.122, 3.796], [6.082, 11.11, 0.261], [9.746, 5.594, 8.717], [7.826, 10.708, 7.549], [3.994, 9.883, 1.137], [7.431, 10.77, 2.24], [4.037, 11.161, 9.837], [1.48, 7.991, 4.721], [9.469, 3.453, 0.938], [0.559, 9.261, 2.565], [6.277, 1.547, 8.79], [11.1, 8.35, 6.776], [4.389, 6.112, 8.783], [0.84, 1.417, 9.29], [5.805, 9.139, 3.482], [1.72, 10.557, 7.631], [0.245, 7.536, 9.355], [4.794, 3.93, 7.595], [7.525, 7.325, 4.48]], "Ta": [[0.533, 5.643, 8.971], [10.825, 1.379, 2.734], [9.791, 9.04, 10.253], [0.155, 3.986, 1.066], [7.512, 3.864, 1.383], [6.578, 0.726, 7.119], [0.185, 6.752, 5.439], [3.894, 3.576, 1.765], [8.301, 5.516, 4.462], [1.356, 8.84, 8.098], [3.116, 6.225, 0.668], [9.728, 10.062, 6.644], [3.999, 9.282, 10.438], [8.547, 6.887, 7.734], [4.787, 7.464, 7.524], [11.103, 7.522, 2.071], [11.039, 0.828, 10.666], [9.677, 2.503, 6.173], [4.949, 4.397, 5.832], [1.658, 3.431, 4.631], [6.965, 8.999, 5.05], [5.128, 1.417, 10.362], [3.575, 4.446, 9.184], [7.954, 0.672, 0.64], [5.476, 10.43, 2.15], [4.179, 0.887, 5.068], [1.358, 9.857, 4.176]]}}, "run_times": ["melt and quench on the learned potential PET-MAD-S 1.6 (with VASP's single points, to correct its pressure), 6 runs (102 atoms): 4,783 to 5,359 s each on 4 vCPUs (Intel Xeon).", "r²SCAN+rVV10 relaxation in VASP, 6 runs (102 atoms): 1,068 to 5,495 s each on 16 vCPUs (AMD EPYC).", "r²SCAN response to a field in VASP, 4 runs (102 atoms): 2,203 to 3,880 s each on 16 vCPUs (AMD EPYC, Intel Xeon).", "r²SCAN+rVV10 force constants in VASP, 4 runs (102 atoms): 693 to 1,067 s each on 16 vCPUs (AMD EPYC).", "r²SCAN+rVV10 elastic constants in VASP, 6 runs (102 atoms): 1,336 to 2,113 s each on 16 vCPUs (AMD EPYC, Intel Xeon).", "HSE06 levels in VASP, 4 runs (102 atoms): 362 to 565 s each on 16 vCPUs (AMD EPYC, Intel Xeon).", "r²SCAN optical spectrum in VASP, 4 runs (102 atoms): 1,064 to 1,541 s each on 16 vCPUs (AMD EPYC)."]}